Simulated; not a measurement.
{"formula": "SiC", "space_group": "P3m1", "property": "point defect", "of": {"defect": "As on Si's site", "site": ["Si", "1c", "2/3", "1/3", 0.7]}, "method": {"name": "HSE06 supercell at one k-point, with the atoms held where r²SCAN left them after a search in PBEsol, and corrected for its size", "program": "VASP 6.6.1, with our DFT code for the band gap and the permittivities, and pydefect 0.10.1 for the correction", "known_error": "Twenty donors' levels were 0.13 eV from measured ones on average, but the eight deeper than 0.1 eV were 0.3 off and the worst 1.2."}, "notes": ["Only the nearest neighbours are listed, so longer bonds may be left out.", "The remaining notes are on the crystal's structure and ground state.", "The gap in r²SCAN is typically 20 to 30% too narrow, by our tests."], "caution": "Some of these results are doubtful; see the notes after them.", "values": {"host_band_gap_eV": 2.9, "stable_charges": [1, 0], "transition_levels": [{"charges": "+1/0", "above_valence_band_eV": 2.84, "below_conduction_band_eV": 0.07, "kind": "shallow donor"}]}, "measured": ["Measured on SiC (4H, P63mc): defect level below the conduction band 127 meV (for As, donor, cubic site).", "Measured on SiC (4H, P63mc): defect level below the conduction band 67 meV (for As, donor, hexagonal site, Hall effect).", "Measured on SiC (4H, P63mc): defect level below the conduction band 67 meV, or 0.067 eV (for As, donor, hexagonal site, Hall effect)."], "structure": {"cell": {"a": 3.078, "c": 25.182}, "sites": [["Si", "1a", 0, 0, 0], ["Si", "1a", 0, 0, 0.2001], ["Si", "1a", 0, 0, 0.4001], ["Si", "1a", 0, 0, 0.6002], ["Si", "1b", "1/3", "2/3", 0.1001], ["Si", "1b", "1/3", "2/3", 0.5002], ["Si", "1b", "1/3", "2/3", 0.8001], ["Si", "1c", "2/3", "1/3", 0.3001], ["Si", "1c", "2/3", "1/3", 0.7], ["Si", "1c", "2/3", "1/3", 0.9001], ["C", "1a", 0, 0, 0.075], ["C", "1a", 0, 0, 0.275], ["C", "1a", 0, 0, 0.4751], ["C", "1a", 0, 0, 0.6752], ["C", "1b", "1/3", "2/3", 0.1753], ["C", "1b", "1/3", "2/3", 0.5754], ["C", "1b", "1/3", "2/3", 0.8753], ["C", "1c", "2/3", "1/3", 0.3753], ["C", "1c", "2/3", "1/3", 0.775], ["C", "1c", "2/3", "1/3", 0.9751]], "relaxed_in": "r²SCAN", "starting_structure": "a measured one from the Crystallography Open Database"}, "ground_state": {"method": "r²SCAN", "program": "our DFT code", "energy_above_hull_meV_per_atom": 0, "magnetic_order": "none"}, "notes_on_the_results": {"notes": ["Charges from +1 to −1 were calculated, in a supercell of 180 atoms whose images lie 9.2 Å apart. There, at one mean-value k-point, away from Γ, VASP relaxed twelve defect structures with PBEsol, and then, with r²SCAN, the best at each charge that the defect held. A relaxation stops, often at its first step in the second functional, once it is predicted to gain under 4 meV more in the first or 8 meV in the second, and that gain is counted. One that runs out of steps may have up to 50 meV left. The size correction (after Kumagai and Oba) uses a static permittivity of 9.8 to 10.3 by axis. Of three sites it is on the one that is lowest at a charge of +1, by 0.02 and 0.06 eV in PBEsol. Its other charges were started only there, and on another site its levels may differ. Of the ten sites that Si has, only three were calculated.", "VASP then ran HSE06 on two of the defect's structures and on the perfect cell, with the atoms held. Those are the states that were stable in r²SCAN or might become so, and the hybrid hasn't tested any other charge. The valence-band top is the perfect cell's highest level, moved by r²SCAN's step from its k-point to the true top, and the gap of 2.9 eV is HSE06's by our DFT code.", "As the Fermi level rises through the gap, the defect's charge goes from +1 to 0. (+1/0) is shallow: no deeper state of its electron was found, and a hydrogen-like model with a calculated band mass of 0.47 free-electron masses binds it by roughly 0.065 eV. No negative state was found to be stable in the gap.", "Counting from the valence-band top, the study from r²SCAN's energies, in the same gap, has (+1/0) shallow, about 0.065 eV from the conduction-band bottom by a hydrogen-like model.", "At a charge of +1, it has 4 C at 1.93 Å, where Si had 4 C at 1.89 Å.", "At a charge of −1 the extra electrons spread widely from each of the search's usual starting structures that settled in PBEsol, whose conduction band lies too low. So four distorted starting structures were relaxed again at a k-point where that band lies 0.38 eV higher. None gave a settled structure with those electrons localised in the gap. A DX centre isn't ruled out.", "A shallow level's depth isn't the hybrid's own, since the model takes its mass and permittivity from the study in r²SCAN. HSE06 often makes so wide a gap too narrow, by a few tenths of an eV or, in the widest, by over 2 eV, so levels may lie further from one edge or both than is given, and one just inside the true gap may be missed.", "The remaining notes are on the crystal's structure and ground state.", "Another structure of this formula is level with the crystal within the error of its estimate. The estimate rests on a stored DFT result in VASP's r²SCAN, shifted by a fit to the scale of our DFT code's r²SCAN. Only the shift depends on a structure that a learned potential relaxed."]}, "run_times": {"this_property": ["Our DFT code, r²SCAN single point (20 atoms, 64 k-points): 9 s on 4 vCPUs (AMD EPYC 7R13).", "Our DFT code, HSE06 single point (20 atoms, 64 k-points): 28 s on 16 vCPUs (AMD EPYC).", "Our DFT code, r²SCAN single point with band energies (20 atoms, 144 k-points, bands at 4 k-points): 10 s on 4 vCPUs (Intel Xeon 6975P-C).", "Our DFT code, r²SCAN DFPT Γ-point phonons, permittivity and Born charges with their ground state (20 atoms, 64 k-points, further k-points of its own for the field's response): 5 s on one H100 GPU.", "pydefect, finite-size charge corrections, 14 runs: 3 to 6 s each on 4 vCPUs, summing to 58 s.", "Its runs, timed or not, include those on the perfect crystal, and the semilocal search for the defect's structures."]}}